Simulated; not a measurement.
{"formula": "NiPd5", "space_group": "Cmmm", "property": "relaxed structure and formation energy", "method": {"name": "r²SCAN", "program": "dft", "known_error": "On magnetic metals in our tests, it missed measured formation enthalpies by 0.08 eV per atom and volumes by 2% on average. Its competing phases and elements may have used any of our builds. Put on one zero, their energies agreed within 0.13 meV per atom in nine of ten, but about one magnetic run in fifty ended in another state."}, "notes": ["A learned potential took the relaxation's first steps, and DFT finished it. No distortion of lower symmetry was looked for, except any that an order of spins or orbitals brings, so the crystal may be unstable against one.", "The hull is built from a list of measured and predicted phases of these elements, in the same method. Most of those were relaxed by a learned potential and then loosely by DFT, which in a few left the potential's cell as it was.", "In our tests the cohesive energies of 22 transition metals missed by 0.4 eV per atom on average, and a compound carries its elements' errors in proportion.", "The states at the Fermi level are averaged over about 0.1 eV.", "A label such as Pd1 counts that element's sites, in the structure's order.", "The formation energy is relative to ferromagnetic fcc Ni and fcc Pd (ferromagnetic in r²SCAN, unlike the real metal; the moments lower that metal by about 10 meV per Pd atom).", "r²SCAN can give a metal moments that are too large, or that the real one lacks, and can choose the wrong order."], "caution": "Some of these results are doubtful; see the notes after them.", "structure": {"cell": {"a": 3.839, "b": 11.561, "c": 3.899}, "sites": [["Ni", "2a", 0, 0, 0], ["Pd", "2c", 0.5, 0, 0.5], ["Pd", "4i", 0, 0.3383, 0], ["Pd", "4j", 0, 0.1641, 0.5]], "relaxed_in": "r²SCAN", "before_relaxation": {"source": "a calculated one from the Alexandria database", "space_group": "Cmmm", "cell": {"a": 3.878, "b": 11.723, "c": 3.911}, "sites": [["Ni", "2a", 0, 0, 0], ["Pd", "2c", 0.5, 0, 0.5], ["Pd", "4i", 0, 0.3371, 0], ["Pd", "4j", 0, 0.1634, 0.5]]}}, "values": {"formation_energy_eV_per_atom": -0.003, "energy_above_hull_meV_per_atom": 12, "cohesive_energy_eV_per_atom": 4.2, "band_gap_eV": 0.0, "states_at_fermi_level_per_eV_per_atom": 0.86, "unenhanced_sommerfeld_coefficient_mJ_per_K2_per_mol_of_atoms": 2.03, "density_g_per_cm3": 11.34, "volume_Å3_per_atom": 14.42, "magnetic_order": "ferromagnetic", "kind_of_order_is_decided_in_this_method": true, "net_moment_μB_per_formula_unit": 2.76, "dimensions_of_bonding": 3, "is_polar": false, "nearest_neighbours_Å": {"Ni–Pd": 2.68, "Pd–Pd": 2.7}, "neighbours": {"Ni": "12 Pd (4 at 2.68, 4 at 2.72 and 4 at 2.74 Å) [cuboctahedron]", "Pd1": "8 Pd at 2.70 Å and 4 Ni at 2.74 Å [cuboctahedron]", "Pd2": "2 Ni at 2.68 Å and 10 Pd (2 at 2.70, 4 at 2.74 and 4 at 2.80 Å) [cuboctahedron]", "Pd3": "10 Pd at 2.70 to 2.80 Å and 2 Ni at 2.72 Å [cuboctahedron]"}, "shortest_distances_of_other_pairs_Å": {"Ni–Ni": 3.84}, "lowest_mixture_of_other_formulas": [{"formula": "NiPd3", "space_group": "P4/mmm", "share_of_atoms": 0.667, "formation_energy_eV_per_atom": -0.023, "structure_is_by_analogy": true}, {"formula": "Pd", "share_of_atoms": 0.333}], "energy_above_that_mixture_meV_per_atom": 12}, "notes_on_the_results": {"notes": ["Another structure of this formula, one from Alexandria in space group P4/mmm, lies 8 meV per atom below the crystal. That structure has a formation energy of −0.011 eV per atom and 14.3 Å³ per atom, and is listed with 6 atoms in its primitive cell. On its own mesh of k-points, that structure's gap is zero in r²SCAN.", "In its magnetic order, a distortion shifts atoms by up to 0.01 Å, which is averaged out in the structure that is given.", "The search for the ground state has two passes, and its times and messages cover both. That descent is used where it ends clearly lower. The competing phases had no such descent, so a magnetic one may have a lower state too, which would raise the crystal against it.", "The filling of the orbitals can lower the symmetry, and so split sites and k-points that would be equivalent. The space group, polarity and names of k-points here are those of the structure with any slight distortion averaged out. To within 0.01 Å, the relaxed atoms themselves have the space group P2/m."]}, "run_times": {"relaxation_and_ground_state": ["The learned potential PET-OMat, first guess at the structure, which DFT may not use (6 atoms): 6 s on 4 vCPUs (Intel Xeon).", "r²SCAN single point, 8 runs (6 atoms, spin-polarised): from 19 s (120 k-points) to 3.9 min (540 k-points, light settings) on 4 vCPUs (AMD EPYC), summing to 11 min.", "r²SCAN single point, 6 runs (spin-polarised): from 27 s (12 atoms, 270 k-points, light settings) to 5.9 min (12 atoms, 486 k-points) on 16 vCPUs, summing to 11 min.", "r²SCAN relaxation, 2 runs (spin-polarised): 78 s (6 atoms, 480 k-points, 5 steps) and 8.1 min (12 atoms, 245 k-points, 7 steps) on 16 vCPUs (AMD EPYC).", "r²SCAN relaxation (12 atoms, 486 k-points, spin-polarised, 5 steps): 11 min on 32 vCPUs (Intel Xeon).", "r²SCAN relaxation (6 atoms, 480 k-points, spin-polarised, 5 steps): 3.4 min on 4 vCPUs (Intel Xeon).", "r²SCAN single point, 15 runs (light settings): from 12 s (6 atoms, 540 k-points) to 4.6 min (24 atoms, 140 k-points, spin-polarised) on 4 vCPUs, summing to 21 min.", "r²SCAN single point, 4 runs (12 atoms, spin-polarised): from 19 s (270 k-points, light settings) to 83 s (768 k-points) on 16 vCPUs (AMD EPYC), summing to 3.0 min.", "r²SCAN relaxation, 5 runs (spin-polarised): from 32 s (12 atoms, 245 k-points, 4 steps) to 11 min (24 atoms, 128 k-points, 5 steps) on 16 vCPUs, summing to 16 min.", "r²SCAN relaxation, 3 runs (6 atoms, spin-polarised): from 70 s (480 k-points, 4 steps) to 4.2 min (972 k-points, 5 steps) on 4 vCPUs (Intel Xeon), summing to 7.5 min.", "r²SCAN search for the lowest filling of the orbitals (6 atoms, 120 k-points, spin-polarised): 43 s on 4 vCPUs (Intel Xeon).", "r²SCAN single point with band energies (6 atoms, 972 k-points, bands at 638 k-points, spin-polarised): 86 s on 4 vCPUs (Intel Xeon).", "Together these used 19 vCPU-hours."]}}